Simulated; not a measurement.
{"formula": "V4AuSiC2", "space_group": "P-6m2", "property": "Mössbauer parameters", "of": {"nucleus": "197Au"}, "method": {"name": "r²SCAN", "program": "dft", "known_error": "Those of linear gold(I) were 11 to 38% too small, and those of square-planar gold(III) up to 1.9 mm/s off, most of all where the measured one is near zero."}, "notes": ["Spin–orbit coupling is left out, which can move the gradients at and beside Au. In our tests it moved some heavy elements' by next to nothing, and Bi's in Bi₂Se₃ by over half.", "The line was fitted to shifts from −1.47 to +2.45 mm/s, so one outside that range may be further off."], "values": {"sites": {"Au": {"isomer_shift_mm_per_s": null, "quadrupole_splitting_mm_per_s": -2.16, "Vzz_1e21_V_per_m2": -20.3, "asymmetry": 0, "Vzz_axis": "along c"}}}, "structure": {"cell": {"a": 2.946, "c": 12.585}, "sites": [["V", "2g", 0, 0, 0.3493], ["V", "2h", "1/3", "2/3", 0.1781], ["Au", "1a", 0, 0, 0], ["Si", "1d", "1/3", "2/3", 0.5], ["C", "2i", "2/3", "1/3", 0.2607]], "relaxed_in": "r²SCAN", "starting_structure": "a calculated one from the Open Quantum Materials Database"}, "ground_state": {"method": "r²SCAN", "program": "dft", "energy_above_hull_meV_per_atom": 83, "magnetic_order": "none"}, "notes_on_the_results": {"notes": ["The parameters are for atoms at rest. Velocities are for the γ ray of 77.3 keV. The splitting has the sign of eQVzz, for the ground level's tabulated quadrupole moment Q of +547 mb (Stone, IAEA, INDC(NDS)-0833, 2021).", "At Au the isomer shift comes out as +2.71 mm/s.", "By Löwdin's projections in the DFT code, Au's d orbitals hold 9.61 electrons, and dxy + dx²−y² − (dxz + dyz)/2 − dz² is +0.06, with z along the axis of Vzz. These counts move charge from anions to cations, so they compare only between sites with like neighbours, and to about 0.03 electron. A positive imbalance makes Vzz more positive, but uneven p orbitals, which aren't counted, often outweigh it.", "The isomer shift is against a source in Pt, from the density at the nucleus by a straight line that is fitted to the measured shifts of 12 sites. It misses those by nearly a fifth of their range, so the shift isn't given as a value."]}, "run_times": {"this_property": ["r²SCAN single point with electric field gradients (8 atoms, 5,488 k-points): 84 s on 4 vCPUs (Intel Xeon).", "r²SCAN single point with electric field gradients on a coarser k-mesh as a check (8 atoms, 2,420 k-points): 44 s on 4 vCPUs (Intel Xeon).", "r²SCAN single point (8 atoms, 1,156 k-points): 15 s on 4 vCPUs (AMD EPYC).", "Together these used 9.5 vCPU-minutes."]}}